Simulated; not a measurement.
{"formula": "NbAu2", "space_group": "P6/mmm", "property": "relaxed structure and ground state", "method": {"name": "PBE0", "program": "dft", "in_general": "The crystal is relaxed with density functional theory in a plane-wave PAW code, using PBE0, a hybrid functional with a quarter of exact exchange, with spin. DFT starts from a learned potential's guess (PET-MAD or PET-OMat) where that lies near the starting structure, and from the starting structure too where the guess goes far. A few collinear magnetic orders are tried wherever a moment survives, and the relaxation keeps the starting symmetry unless such an order lowers it. All this is at 0 K, for perfectly ordered crystals, without zero-point energy, spin–orbit coupling, a Hubbard U or long-range dispersion forces. Here r²SCAN relaxes each crystal first and searches its magnetic orders. PBE0 then relaxes it again on a coarser k-mesh, and its energy is corrected to the usual mesh by the change that r²SCAN shows between the two. In HSE06, where we tested it, that leaves an error of about 2 meV per atom in an insulator, and up to 20 in a metal. Where both functionals give a crystal no moments and a gap of over 0.15 eV, and r²SCAN shows that the coarser mesh displaces its structure, that is corrected in the same way."}, "notes": ["PBE0 began from r²SCAN's result, and ran on a coarser k-mesh. Its energy is corrected to the usual mesh by the change that r²SCAN shows between the two, which in a metal leaves it uncertain by 5 to 20 meV per atom."], "values": {"volume_Å3_per_atom": 17.07, "density_g_per_cm3": 15.79, "formation_energy_eV_per_atom": -0.146, "band_gap_eV": 0.0, "magnetic_order": "none"}, "structure": {"cell": {"a": 4.661, "c": 2.722}, "sites": [["Nb", "1a", 0, 0, 0], ["Au", "2d", "1/3", "2/3", 0.5]], "relaxed_in": "PBE0", "starting_structure": "a measured one from the Crystallography Open Database", "before_relaxation": {"space_group": "P6/mmm", "cell": {"a": 4.61, "c": 2.72}, "sites": [["Nb", "1a", 0, 0, 0], ["Au", "2d", "1/3", "2/3", 0.5]]}}, "measured": ["Measured at an unlisted temperature: a = 4.610 Å and c = 2.720 Å (Naturwissenschaften 47, 512, 1960; COD 1510446). The relaxed volume is 2.3% larger."], "notes_on_the_results": {"notes": ["Relaxed NbAu₂: space group P6/mmm, 3 atoms in the primitive cell, 17.07 Å³ per atom, 15.79 g/cm³", "Neighbours: Nb has 2 Nb at 2.72 Å (180° apart) and 12 Au at 3.02 Å. Au has 5 Au (3 at 2.69 and 2 at 2.72 Å) and 6 Nb at 3.02 Å.", "Formation energy: −0.146 eV per atom, from bcc Nb (space group Im-3m) and fcc Au (space group Fm-3m).", "Magnetism: no moments. No lower state with moments came from a search in r²SCAN, or from a start with high spins in PBE0.", "r²SCAN had relaxed the crystal to 17.20 Å³ per atom.", "Band gap (PBE0): none, so it is a metal."]}, "run_times": {"this_calculation": ["r²SCAN single point, 6 runs (3 atoms): from 4 s (832 k-points, light settings) to 19 s (4,704 k-points) on 4 vCPUs, summing to 58 s.", "r²SCAN relaxation, 3 runs (3 atoms): from 9 s (896 k-points, spin-polarised, 5 steps) to 36 s (4,704 k-points, 4 steps) on 4 vCPUs, summing to 55 s.", "PBE0 single point, 3 runs (3 atoms, 539 k-points): from 63 s to 3.2 min (both of those: spin-polarised) on 16 vCPUs, summing to 5.6 min.", "PBE0 relaxation (3 atoms, 539 k-points, 5 steps): 2.0 min on 16 vCPUs (Intel Xeon).", "Together these used 2.1 vCPU-hours."]}}